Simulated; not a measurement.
{"formula": "Ba2Pt6InAs", "space_group": "R-3m", "property": "plasma frequency and Fermi velocity", "method": {"name": "r²SCAN", "program": "The DFT code and BoltzTraP2 26.3.1", "known_error": "In our tests on 28 metals, its plasma frequencies missed the measured ones by 13% in the median and were mostly too high, most of all in the magnets Fe and FeSn, at 1.7 and 2.6 times the measured."}, "notes": ["BoltzTraP2 interpolated the bands from 670 irreducible k-points. The sums over the Fermi surface are at 300 K, without spin–orbit coupling. The plasma frequency is Drude's, unscreened. All electrons are taken to have one mean free path λ, which isn't calculated. Correlations that make electrons heavier are left out."], "structure": {"cell": {"a": 6.738, "c": 17.609}, "sites": [["Ba", "6c", 0, 0, 0.2883], ["Pt", "18h", 0.1343, 0.8657, 0.1226], ["In", "3a", 0, 0, 0], ["As", "3b", 0, 0, 0.5]], "relaxed_in": "r²SCAN", "starting_structure": "a calculated one from the Alexandria database"}, "values": {"plasma_frequency_eV": 2.7, "rms_fermi_velocity_1e5_m_per_s": 3.41, "resistivity_times_mean_free_path_1e-16_ohm_m2": 29.5, "lowest_plasma_frequency_eV": 1.43, "highest_plasma_frequency_eV": 3.14, "resistivity_times_mean_free_path_along_best_axis_1e-16_ohm_m2": 22.0, "resistivity_times_mean_free_path_along_worst_axis_1e-16_ohm_m2": 91.9}, "ground_state": {"method": "r²SCAN", "program": "dft", "energy_above_hull_meV_per_atom": 73, "magnetic_order": "none"}, "notes_on_the_results": {"notes": ["The plasma frequency is 3.14 eV in the ab plane and 1.43 along c, with a root mean square of 2.70. On their own k-mesh, these sums have 0.55 states per eV and atom at the Fermi level.", "The resistivity times λ is 22.0 × 10⁻¹⁶ Ω m² in the ab plane and 91.9 along c, with a harmonic mean of 29.5."]}, "run_times": {"this_property": ["r²SCAN single point with band energies (10 atoms, 6×6×6 k-mesh, bands at 44 k-points): 31 s on 4 vCPUs (Intel Xeon).", "r²SCAN single point with band energies, 6 runs (10 atoms, 6×6×6 k-mesh): from 11 s (bands at 288 k-points) to 48 s (bands at 320 k-points) on 16 vCPUs (Intel Xeon), summing to 2.6 min.", "BoltzTraP2, band interpolation and Boltzmann transport, 4 runs (10 atoms, 5 bands): from 2 s (44 irreducible k-points) to 4 s (670 irreducible k-points) on 4 vCPUs (AMD EPYC), summing to 11 s.", "Together these used 44 vCPU-minutes."]}}